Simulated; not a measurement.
{"formula": "GdYS2F2", "space_group": "P4mm", "property": "Bader charges", "method": {"name": "r²SCAN, with Bader's analysis of the density", "program": "our DFT code", "known_error": "In our tests on over 100 crystals, our DFT code's and VASP's mean charges of an element differed by 0.01 e in the median, and by about 0.3 e at most, in perchlorates, where our DFT code's match a calculation with all the electrons."}, "notes": ["A Bader charge is not an oxidation state: in a salt it's usually smaller, and in an alloy it also counts how the atoms share the space.", "Our own script averages the atoms' charges, and gives any maximum of the density on a bond between two like atoms of a non-metal or metalloid to those atoms.", "The remaining notes are on the crystal's structure and ground state.", "The gap in r²SCAN is typically 20 to 30% too narrow, by our tests.", "r²SCAN can choose the wrong magnetic order, or give one to a crystal that really has none."], "structure": {"cell": {"a": 3.806, "c": 6.841}, "sites": [["Gd", "1a", 0, 0, 0], ["Y", "1b", 0.5, 0.5, 0.4557], ["S", "1a", 0, 0, 0.5811], ["S", "1b", 0.5, 0.5, 0.8731], ["F", "2c", 0.5, 0, 0.2311]], "relaxed_in": "r²SCAN", "starting_structure": "a calculated one from the Open Quantum Materials Database"}, "values": {"mean_charges_e": {"Gd": 2.08, "Y": 2.17, "S": -1.29, "F": -0.84}, "mean_basin_volumes_Å3": {"Gd": 14.7, "Y": 13.1, "S": 24.2, "F": 11.5}}, "ground_state": {"method": "r²SCAN", "program": "our DFT code", "energy_above_hull_meV_per_atom": 2, "magnetic_order": "antiferromagnetic"}, "run_times": {"this_property": ["Our DFT code, r²SCAN single point with Bader charges (12 atoms, 250 k-points, spin-polarised): 18 s on 16 vCPUs (Intel Xeon)."]}}